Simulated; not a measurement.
{"formula": "Pr2O2Te", "space_group": "I4/mmm", "property": "electronic permittivity and Born charges", "method": {"name": "HSE06 perturbation theory, with the ions held, on the structure from r²SCAN", "program": "our DFT code", "known_error": "In our tests of HSE06 on 19 crystals without moments, the electronic permittivity was typically 2% from the measured one, and at worst 35% too low, but no tested crystal had 4f in the core."}, "notes": ["The indices and the reflectance, at normal incidence, hold well below the gap and above the vibrations, and the polarisability is by Clausius and Mossotti's relation. A single permittivity is a mean over directions, and the single index and the reflectance follow from the mean electronic permittivity. The principal indices are listed lowest first, and the birefringence is their spread.", "Tensors have x along a and y in the plane of a and b, and a Born tensor is that of the atom at its site's listed position, with a row for each direction of the field.", "The structure's stability wasn't tested in HSE06.", "The values leave out spin–orbit coupling.", "The remaining notes are on the crystal's structure and ground state.", "Pr is calculated as trivalent, with its 4f electrons held in the core, so their moment and levels are left out. Its PAW file is pslibrary's, regenerated with an added f projector that was set by agreement with VASP.", "Pr's filled 4f level can really lie above the anions' bands, and narrow the gap greatly.", "The gap in r²SCAN is usually too narrow, unless a real 4f level lies inside it.", "With spin–orbit coupling a gap in r²SCAN is usually too narrow, so it needn't be nearer the real one than the gap without.", "The ground state's values with spin–orbit coupling are our DFT code's without it, plus the changes that VASP finds in r²SCAN, since our DFT code can't add it with our PAW files that hold 4f electrons in the core."], "caution": "The crystal's structure or ground state is in some doubt; see the notes after the results.", "values": {"electronic_permittivity": 6.02, "refractive_index": 2.45, "principal_refractive_indices": [2.29, 2.531, 2.531], "birefringence": 0.241, "reflectance_below_the_gap": 0.177, "electronic_polarisability_Å3_per_formula_unit": 16.4, "electronic_permittivity_tensor": [[6.4, 0, 0], [0, 6.4, 0], [0, 0, 5.25]], "born_charges_e": [{"site": "Pr", "mean": 4.25, "tensor": [[4.43, 0, 0], [0, 4.43, 0], [0, 0, 3.9]]}, {"site": "O", "mean": -2.99, "tensor": [[-3.03, 0, 0], [0, -3.03, 0], [0, 0, -2.92]]}, {"site": "Te", "mean": -2.51, "tensor": [[-2.79, 0, 0], [0, -2.79, 0], [0, 0, -1.95]]}]}, "structure": {"cell": {"a": 4.097, "c": 13.063}, "sites": [["Pr", "4e", 0, 0, 0.3406], ["O", "4d", 0, 0.5, 0.25], ["Te", "2a", 0, 0, 0]], "relaxed_in": "r²SCAN", "starting_structure": "a measured one from the Crystallography Open Database"}, "ground_state": {"method": "r²SCAN", "program": "our DFT code", "energy_above_hull_meV_per_atom": 0, "magnetic_order_without_4f_moments": "none"}, "notes_on_the_results": {"notes": ["The remaining notes are on the crystal's structure and ground state.", "The ground state's band edges weren't searched for again with spin–orbit coupling, so its gap with that may be too wide."]}, "run_times": {"this_property": ["Our DFT code, HSE06 single point (5 atoms, 36 k-points): 11 s on 16 vCPUs (Intel Xeon).", "Our DFT code, HSE06 DFPT permittivity and Born charges with their ground state (5 atoms, 36 k-points, 864-point k-mesh for the field's response in a reduced basis, 1,176-point k-mesh for the sum of the electric susceptibility, 18-point k-mesh for the exact exchange in that response): 6.2 min on 32 vCPUs (Intel Xeon).", "Together these used 3.4 vCPU-hours."]}}